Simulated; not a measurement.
{"material": "amorphous SiO₂/largely crystalline HfO₂ with an oxide layer of 75% Be and 25% Mg", "family": "dipole layers between amorphous silica and largely crystalline hafnia", "design": {"dopant": "Be", "codopant": "Mg", "share": 25}, "added_cations_1e14_per_cm2": {"Be": 5.44, "Mg": 1.81}, "method": "Learned potentials made this structure. NEP89 quenched the two films, and PET-MAD relaxed them, and then, with every mass set to 25 u, melted the middle of the stack at 5000 K, held it at 3200 K for 4.5 ps, cooled it to 1400 K in 9 ps and then to 100 K, and relaxed it. r²SCAN at 500 eV (PAW, Γ point, dipole correction) then relaxed it for up to 12 steps, towards 0.12 eV/Å. Atoms tagged 0 stayed where the potentials put them, and those tagged 2 moved as one body. The undoped stacks' and crystalline oxides' values were calculated beforehand in the DFT code, with the same PAW files. A threshold shift is the vacuum step of a blank, which is the same stack with a layer of HfO₂, less this stack's.", "check_against_measurements": "This method missed its check: for six elements, differences between mean shifts were 0.32 V off, where 0.25 was allowed and predicting no change gives 0.44. That supports a large change's direction, and not its size. The other quantities are unchecked. No measured shift was compared for Be.", "limits": "There is no silicon channel, gate metal or fixed charge, and the layer was put at the interface by hand. The potentials have no explicit long-range electrostatics. PET-MAD's energies favour large dipoles more than r²SCAN's do, so it probably exaggerates differences between layers. The slab's free faces can set its gap. The melt's height is fixed by an assumed volume for each oxide, which the added thickness mostly repeats.", "note": "This is one small glass. Its step scatters from glass to glass by 0.6 to 1.2 V, depending on the layer, so only the mean of many is a prediction. A state's shares are as the DFT code divides it among the atoms, and another division would give other shares.", "zero_of_the_shifts": "The blank only adds HfO₂ to HfO₂, which should shift nothing, yet its vacuum step lies 0.26 ± 0.05 V from that of the stack with no layer, for an unknown cause. So the zero of these shifts is unsure by about that much, and those from the blank were mostly more negative than the measured ones.", "threshold_shift_of_all_cells_V": {"mean": 0.016, "standard_error": 0.08, "cells": 127, "mean_from_the_stack_with_no_layer": 0.277}, "r2SCAN": {"vacuum_step_hafnia_less_silica_eV": -2.801, "slab_gap_eV": 3.547, "highest_filled_state_shares": {"O": 0.95, "Si": 0.03, "Hf": 0.0, "Be": 0.0, "Mg": 0.02}, "lowest_empty_state_shares": {"O": 0.39, "Si": 0.0, "Hf": 0.6, "Be": 0.0, "Mg": 0.0}, "threshold_shift_V": 0.944, "largest_force_left_eV_per_angstrom": 0.093, "dopants": {"Be": {"effective_coordination_number": 3.23, "oxygen_bond_angstrom": 1.571, "share_of_its_oxygens_on_Si": 0.39, "share_of_its_oxygens_on_Hf": 0.72}, "Mg": {"effective_coordination_number": 3.8, "oxygen_bond_angstrom": 1.973, "share_of_its_oxygens_on_Si": 0.5, "share_of_its_oxygens_on_Hf": 0.75}}, "Si_O_Si_bridges": 40, "oxygens_on_one_Si": 17, "O_O_bonds": 0}, "structure_from_the_learned_potentials": {"cell_angstrom": [10.5, 10.5, 28.0], "elements": "O O Si O Si O O O O O Si Si O O O O O O O Si O O Si O O O O O Si O O O O Si O Si O Si O O Si O O O Si O O O Si O Si Si Si Si Si O O O O O O O O O Si Si Si Si O Si O Si Hf O O O Hf Hf O O O O O O Hf Hf O O O O O O O O O O O O O O O Hf Hf O O Hf Hf O O Hf Hf O O O Hf O O Hf Hf Hf O Hf O O O O O Hf O O Hf Hf O Hf O O O O Hf Hf O O Hf Hf O O O O Be O O Mg Mg O Be Be Be Be Be O", "tags": "0001001101111000001110110011010100000101011001001011111111001111100000001122122121212221211112212222221121111222212211221121211222112111121211121111111111111111", "positions_angstrom": [[3.497, 2.172, 6.457], [4.709, 10.22, 8.784], [0.591, 2.062, 8.819], [7.543, 2.63, 9.362], [2.102, 1.363, 6.467], [1.678, 7.81, 5.359], [0.717, 2.224, 10.423], [3.569, 4.896, 13.405], [9.574, 1.588, 8.475], [8.67, 0.595, 10.762], [7.016, 4.022, 9.932], [9.494, 5.245, 11.613], [5.964, 3.603, 11.138], [1.025, 2.388, 5.802], [9.637, 4.157, 6.55], [4.038, 8.484, 6.011], [7.383, 0.137, 8.426], [5.687, 0.768, 6.617], [6.628, 6.866, 12.273], [2.934, 5.552, 12.034], [10.162, 6.222, 10.525], [10.448, 8.305, 9.092], [4.546, 1.011, 9.73], [8.193, 4.706, 10.822], [1.365, 6.654, 7.74], [8.922, 6.267, 8.171], [7.978, 7.784, 10.135], [2.446, 7.984, 9.973], [2.509, 8.99, 6.117], [7.04, 9.438, 11.984], [2.26, 10.498, 5.592], [3.259, 1.177, 10.641], [4.19, 7.248, 8.388], [8.236, 1.189, 9.294], [9.948, 6.637, 5.824], [6.011, 10.142, 7.758], [7.526, 5.428, 6.13], [3.993, 7.426, 9.983], [5.747, 3.474, 6.532], [5.787, 3.188, 14.714], [4.978, 2.168, 7.072], [9.356, 6.002, 13.045], [10.366, 3.94, 12.252], [4.911, 2.234, 8.715], [9.001, 5.64, 6.679], [5.294, 8.256, 10.479], [5.216, 6.1, 6.492], [1.629, 1.094, 8.016], [1.198, 3.122, 11.667], [0.963, 3.523, 8.179], [4.499, 6.585, 17.53], [9.322, 7.171, 9.465], [7.135, 3.501, 15.459], [5.966, 2.141, 11.853], [6.734, 8.032, 11.226], [3.972, 6.099, 10.914], [6.162, 7.036, 17.639], [1.967, 2.19, 12.791], [6.573, 4.87, 8.585], [2.074, 9.091, 7.67], [7.251, 1.604, 12.688], [5.828, 0.998, 10.724], [0.295, 2.836, 14.878], [3.956, 1.35, 15.264], [8.01, 0.201, 12.211], [6.244, 4.941, 6.978], [4.938, 7.596, 7.02], [1.471, 7.997, 8.665], [6.199, 8.6, 7.292], [1.042, 6.544, 6.141], [1.518, 5.007, 5.857], [0.704, 3.779, 6.577], [9.845, 8.88, 18.483], [1.254, 2.75, 18.626], [6.268, 6.577, 20.826], [9.768, 4.054, 20.636], [6.342, 3.726, 18.513], [8.018, 5.462, 21.118], [8.013, 9.341, 22.572], [8.019, 10.372, 19.018], [6.268, 4.052, 20.634], [8.058, 5.138, 18.971], [2.767, 6.576, 20.827], [9.268, 9.82, 16.689], [4.517, 5.462, 21.118], [1.016, 0.214, 21.104], [8.02, 6.902, 22.638], [8.102, 2.614, 18.718], [9.766, 1.333, 20.818], [8.078, 7.926, 18.652], [10.064, 7.108, 17.376], [8.919, 10.244, 13.484], [4.332, 2.807, 18.451], [4.515, 9.342, 22.575], [4.517, 6.901, 22.641], [0.896, 5.249, 18.945], [6.264, 9.305, 20.622], [4.515, 4.088, 22.587], [9.767, 6.579, 20.816], [4.515, 1.646, 22.632], [9.768, 9.308, 20.62], [6.268, 8.051, 22.208], [3.026, 5.302, 15.261], [4.535, 10.444, 18.966], [2.767, 9.302, 20.621], [8.159, 6.345, 17.266], [9.881, 3.675, 18.507], [8.247, 2.261, 15.639], [4.601, 6.273, 15.924], [1.016, 5.462, 21.116], [9.768, 8.05, 22.203], [1.018, 4.088, 22.588], [1.016, 1.645, 22.634], [2.643, 6.051, 17.37], [2.767, 8.051, 22.209], [2.766, 1.329, 20.816], [1.969, 6.73, 12.536], [4.531, 1.162, 17.206], [9.767, 2.795, 22.216], [6.267, 2.795, 22.214], [2.478, 0.589, 17.315], [7.972, 1.006, 17.383], [8.016, 4.088, 22.59], [9.616, 4.619, 16.692], [2.765, 4.052, 20.633], [6.899, 4.573, 16.73], [2.73, 3.634, 16.271], [4.515, 0.213, 21.102], [1.012, 6.901, 22.638], [6.266, 1.329, 20.82], [9.305, 8.882, 14.887], [2.716, 4.124, 18.35], [8.017, 1.646, 22.636], [2.649, 9.474, 18.582], [10.073, 1.745, 17.267], [7.983, 4.483, 14.462], [0.808, 0.017, 18.991], [1.016, 9.341, 22.574], [10.024, 4.656, 14.635], [8.017, 0.216, 21.103], [1.125, 5.844, 14.807], [6.284, 2.189, 17.137], [6.243, 8.907, 18.516], [2.767, 2.795, 22.212], [6.244, 10.217, 17.005], [0.505, 8.319, 14.349], [1.287, 8.044, 18.627], [4.616, 1.973, 12.78], [1.061, 6.598, 17.99], [4.618, 5.346, 18.743], [2.206, 4.301, 11.248], [7.453, 6.23, 13.77], [2.176, 2.197, 14.88], [4.13, 8.109, 18.095], [3.259, 1.677, 12.052], [4.855, 2.116, 14.311], [1.051, 1.287, 18.001], [9.794, 2.25, 15.843], [1.118, 7.092, 13.708], [8.16, 7.264, 15.326]]}, "structure_after_r2SCAN": {"cell_angstrom": [10.5, 10.5, 28.0], "elements": "O O Si O Si O O O O O Si Si O O O O O O O Si O O Si O O O O O Si O O O O Si O Si O Si O O Si O O O Si O O O Si O Si Si Si Si Si O O O O O O O O O Si Si Si Si O Si O Si Hf O O O Hf Hf O O O O O O Hf Hf O O O O O O O O O O O O O O O Hf Hf O O Hf Hf O O Hf Hf O O O Hf O O Hf Hf Hf O Hf O O O O O Hf O O Hf Hf O Hf O O O O Hf Hf O O Hf Hf O O O O Be O O Mg Mg O Be Be Be Be Be O", "tags": "0001001101111000001110110011010100000101011001001011111111001111100000001122122121212221211112212222221121111222212211221121211222112111121211121111111111111111", "positions_angstrom": [[3.497, 2.172, 6.457], [4.709, 10.22, 8.784], [0.591, 2.062, 8.819], [7.538, 2.624, 9.388], [2.102, 1.363, 6.467], [1.678, 7.81, 5.359], [0.658, 2.241, 10.423], [3.493, 4.855, 13.303], [9.574, 1.588, 8.475], [8.646, 0.594, 10.766], [6.985, 4.017, 9.925], [9.435, 5.287, 11.583], [5.911, 3.601, 11.108], [1.025, 2.388, 5.802], [9.637, 4.157, 6.55], [4.038, 8.484, 6.011], [7.383, 0.137, 8.426], [5.687, 0.768, 6.617], [6.571, 6.826, 12.12], [2.867, 5.581, 11.964], [10.122, 6.246, 10.508], [10.448, 8.305, 9.092], [4.509, 1.012, 9.708], [8.143, 4.716, 10.827], [1.365, 6.654, 7.74], [8.922, 6.267, 8.171], [7.958, 7.844, 10.079], [2.435, 8.003, 9.976], [2.509, 8.99, 6.117], [7.04, 9.416, 12.013], [2.26, 10.498, 5.592], [3.196, 1.185, 10.58], [4.19, 7.248, 8.388], [8.236, 1.189, 9.294], [9.948, 6.637, 5.824], [6.011, 10.142, 7.758], [7.526, 5.428, 6.13], [3.98, 7.457, 9.97], [5.747, 3.474, 6.532], [5.608, 3.256, 14.624], [4.978, 2.168, 7.072], [9.301, 6.076, 13.003], [10.302, 3.988, 12.248], [4.911, 2.234, 8.715], [9.001, 5.64, 6.679], [5.256, 8.318, 10.469], [5.216, 6.1, 6.492], [1.629, 1.094, 8.016], [1.13, 3.174, 11.632], [0.963, 3.523, 8.179], [4.265, 6.658, 17.396], [9.303, 7.2, 9.438], [6.982, 3.58, 15.297], [5.901, 2.14, 11.819], [6.712, 8.06, 11.162], [3.943, 6.12, 10.887], [5.938, 7.092, 17.514], [1.909, 2.249, 12.742], [6.573, 4.87, 8.585], [2.074, 9.091, 7.67], [7.176, 1.613, 12.676], [5.778, 0.975, 10.719], [0.13, 2.821, 14.786], [3.797, 1.394, 15.147], [7.96, 0.227, 12.197], [6.244, 4.941, 6.978], [4.938, 7.596, 7.02], [1.471, 7.997, 8.665], [6.199, 8.6, 7.292], [1.042, 6.544, 6.141], [1.518, 5.007, 5.857], [0.704, 3.779, 6.577], [9.636, 8.937, 18.344], [1.046, 2.819, 18.486], [6.038, 6.65, 20.669], [9.538, 4.128, 20.479], [6.142, 3.795, 18.364], [7.787, 5.535, 20.961], [7.783, 9.414, 22.415], [7.789, 10.434, 18.877], [6.037, 4.126, 20.477], [7.831, 5.208, 18.828], [2.537, 6.65, 20.67], [9.093, 9.878, 16.57], [4.287, 5.536, 20.961], [0.786, 0.288, 20.947], [7.79, 6.975, 22.481], [7.897, 2.681, 18.588], [9.536, 1.407, 20.661], [7.861, 7.997, 18.494], [9.861, 7.171, 17.235], [8.9, 10.327, 13.465], [4.125, 2.889, 18.319], [4.284, 9.415, 22.419], [4.287, 6.975, 22.484], [0.672, 5.327, 18.795], [6.034, 9.378, 20.465], [4.285, 4.161, 22.43], [9.537, 6.653, 20.659], [4.285, 1.72, 22.476], [9.537, 9.381, 20.463], [6.038, 8.125, 22.052], [2.89, 5.327, 15.104], [4.306, 10.518, 18.816], [2.537, 9.376, 20.465], [7.943, 6.416, 17.124], [9.674, 3.727, 18.363], [8.054, 2.322, 15.522], [4.394, 6.372, 15.784], [0.786, 5.536, 20.96], [9.537, 8.123, 22.046], [0.788, 4.162, 22.432], [0.786, 1.719, 22.478], [2.453, 6.115, 17.247], [2.537, 8.124, 22.052], [2.536, 1.402, 20.66], [1.94, 6.761, 12.545], [4.341, 1.238, 17.075], [9.537, 2.869, 22.059], [6.036, 2.868, 22.057], [2.248, 0.686, 17.158], [7.765, 1.069, 17.251], [7.785, 4.161, 22.433], [9.418, 4.664, 16.568], [2.535, 4.126, 20.476], [6.724, 4.632, 16.577], [2.562, 3.681, 16.145], [4.285, 0.286, 20.945], [0.782, 6.974, 22.481], [6.036, 1.403, 20.663], [9.193, 8.897, 14.802], [2.512, 4.19, 18.198], [7.786, 1.719, 22.48], [2.43, 9.552, 18.412], [9.863, 1.794, 17.154], [7.845, 4.524, 14.296], [0.592, 0.092, 18.846], [0.785, 9.414, 22.418], [9.886, 4.651, 14.53], [7.786, 0.289, 20.946], [0.973, 5.832, 14.719], [6.082, 2.237, 17.05], [6.022, 8.97, 18.36], [2.536, 2.868, 22.055], [6.039, 10.273, 16.857], [0.408, 8.335, 14.314], [1.089, 8.112, 18.476], [4.529, 1.978, 12.703], [0.855, 6.662, 17.843], [4.402, 5.423, 18.612], [2.089, 4.374, 11.167], [7.35, 6.287, 13.661], [1.991, 2.157, 14.821], [3.915, 8.187, 17.965], [3.175, 1.682, 11.987], [4.689, 2.18, 14.213], [0.836, 1.357, 17.856], [9.6, 2.248, 15.713], [0.984, 7.092, 13.655], [7.963, 7.333, 15.214]]}, "run_times": ["melt and quench of 2 cells with the learned potential PET-MAD, 64 runs (160 atoms): 1,995 to 9,053 s each on 4 vCPUs (AMD EPYC, Intel Xeon).", "r²SCAN relaxation, 128 runs (160 atoms): 138 to 1,126 s each on 16 vCPUs (AMD EPYC, Intel Xeon).", "HSE06 single point, 4 runs (160 atoms): 583 to 738 s each on 16 vCPUs (Intel Xeon)."]}